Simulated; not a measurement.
{"formula": "CuScO2", "space_group": "P6_3/mmc", "property": "point defect", "of": {"defect": "Cu on Sc's site"}, "method": {"name": "r²SCAN supercell at one k-point, searched from several starting structures in PBEsol, corrected for its size, and set against HSE06's band edges", "program": "VASP 6.6.1, with our DFT code for the band edges and the permittivity, and pydefect 0.10.1 for the correction", "known_error": "This sort of defect wasn't checked systematically, but donors' levels deeper than 0.1 eV were 0.4 eV from measured ones on average, and anion vacancies' 0.6 eV; formation energies were 0.5 eV off for Schottky and Frenkel pairs, nearly all in halides, and a like calculation of neutral oxygen vacancies was 0.8 eV off."}, "notes": ["Charges from 0 to −4 were calculated, in a supercell of 72 atoms whose images lie 9.6 Å apart. There, at one mean-value k-point, away from Γ, VASP relaxed 18 defect structures with PBEsol, and then, with r²SCAN, the best at each charge that the defect held. A relaxation stops, often at its first step in the second functional, once it is predicted to gain under 4 meV more in the first or 8 meV in the second, and that gain is counted. One that runs out of steps may have up to 50 meV left. The size correction (after Kumagai and Oba) uses a static permittivity of 8.0 to 14.7 by axis.", "The remaining notes are on the crystal's structure and ground state.", "r²SCAN binds monovalent Cu in oxides too weakly against divalent Cu and the metal, by about 0.1 eV for each Cu atom in our test against measurement. So it makes Cu₂O unstable against CuO and Cu, though the real one is stable.", "r²SCAN puts Cu's and Ag's filled d levels too high, so such a compound's gap is typically 0.8 to 1.5 eV too narrow, and can close."], "caution": "Some of these results are doubtful; see the notes after them.", "values": {"host_band_gap_eV": 3.67, "stable_charges": null, "transition_levels": [{"charges": "0/-1", "above_valence_band_eV": null, "below_conduction_band_eV": null}, {"charges": "-1/-2", "above_valence_band_eV": 2.25, "below_conduction_band_eV": 1.41}, {"charges": "-2/-4", "above_valence_band_eV": 3.15, "below_conduction_band_eV": 0.51}], "formation_energy_with_fermi_level_at_valence_band_top_eV": {"0": null, "-1": 1.88, "-2": 4.13, "-4": 10.44}, "formation_energy_with_fermi_level_in_mid_gap_eV": 0.05, "growth_for_these_energies": {"favours_the_defect": "most", "chemical_potentials_from_elements_at_0_K_eV": {"Cu": 0.0, "Sc": -7.33}, "in_equilibrium_with": ["the phases into which the crystal would decompose, in its place", "solid CuO from the Materials Project"]}, "unpaired_electrons": {"0": 2, "-1": 1, "-2": 0, "-4": 0}, "capture_of_a_carrier": {"charge_before": -2, "captures": "hole", "zero_phonon_line_eV": 2.25, "relaxation_energy_eV": null, "mean_phonon_energy_meV": null, "huang_rhys_factor": null, "classical_barrier_to_nonradiative_capture_eV": null, "emission_peak_if_radiative_eV": null, "emission_width_at_300_K_eV": null}}, "structure": {"cell": {"a": 3.216, "c": 11.351}, "sites": [["Cu", "2c", "1/3", "2/3", 0.25], ["Sc", "2a", 0, 0, 0], ["O", "4f", "1/3", "2/3", 0.0895]], "relaxed_in": "r²SCAN", "starting_structure": "a measured one from the Crystallography Open Database"}, "ground_state": {"method": "r²SCAN", "program": "our DFT code", "energy_above_hull_meV_per_atom": 12, "magnetic_order": "none"}, "notes_on_the_results": {"notes": ["Aligned by the mean electrostatic potential, HSE06's valence-band top lies 0.69 eV below r²SCAN's, and its conduction-band bottom 0.36 eV above r²SCAN's, whose gap is 2.62 eV with the supercell's settings. Unless it is said below, a deep level stays put while those edges move, so its depth changes by that edge's shift.", "The level (−2/−4) is where those two charges cross, but the charge −3 may be stable between them, since the search for a trapped hole found only one that has at most a quarter of its orbital on any one atom, and whose depth this method can't give. The charge of −2 may not be stable at all, since the state at a charge of −3 may lie lower.", "At a charge of −2, it has 3 O at 2.00 Å, where Sc had 6 O at 2.12 Å (of which 3 O are now 3.08 Å away), and lies 1.2 Å off the site. At a charge of −1, with one unpaired electron and 63% of the atoms' spin on one Cu, it has 6 O at 2.05 to 2.33 Å, where Sc had 6 O at 2.12 Å. At a charge of 0, with two unpaired electrons and 39% of the atoms' spin on one Cu, it has 6 O at 2.09 Å, where Sc had 6 O at 2.12 Å. At a charge of −4, it has 3 O at 2.01 Å, where Sc had 6 O at 2.12 Å (of which 3 O are now 3.14 Å away), and lies 1.2 Å off the site.", "These energies put the crystal 12 meV per atom above its competing phases of other formulas, which is within the functional's error, so it is taken as level with them, which narrows the chemical potentials' range or fixes them.", "At a charge of −2 the defect can capture a hole from the valence-band top, which frees 2.25 eV. The energy that the atoms then give to phonons is uncertain, since before they move the captured carrier may lie partly in a band, so it isn't given, and nor is what follows from it. Any error in HSE06's gap passes into these energies.", "Where Cu has a partly filled d or f shell, its levels are less sure, since r²SCAN misplaces such a shell. No run was made at a positive charge, since the search stops where PBEsol shows no level of the defect's own for more holes, so such a state isn't ruled out.", "This method gives each carrier all of its band edge's move from r²SCAN to HSE06, or none of it, though a carrier may really take a part. Carriers that several atoms near the defect share are given none, which may leave the calculated state too low at a charge of 0. So the energy at a charge of 0 turns on that, and isn't settled. That leaves the list of stable charges and the level (0/−1) unsettled.", "These further numbers aren't settled. A state at a charge of −3 isn't counted, since a carrier might trap itself more deeply. If it is counted, then by r²SCAN's own states, at 0, −1, −2, −3 and −4, the metastable (−3/−4) lies 0.77 eV below the conduction-band bottom. At a charge of −3 the search for a trapped hole found one that is bound by 2.38 eV, but only 15% of it lies on its leading atom. The distortion that traps the hole costs 0.94 eV, so that its light would peak at 0.34 eV.", "These numbers aren't settled, and are only for information. The charges that came out stable are 0, −1, −2 and −4. With the Fermi level at the valence-band top, the formation energy came out at 0.83 eV at a charge of 0. Counted from the valence-band top, the runs put the level (0/−1) at 1.04 eV.", "O₂ is taken as no richer than at 1000 K and 1 bar, and all else is at 0 K. With the Fermi level less than 1.79 eV below the conduction-band bottom its energy is below zero, so it would form until it had pushed the Fermi level back.", "The size correction reaches 1.6 eV, so the energy at a charge of −4 is less sure. By this method, the last electron at a charge of −4 is bound hardly more deeply, if at all, than one that traps itself in the perfect crystal, which gains perhaps 0.50 eV with its self-interaction avoided. So it may belong or pass to the host, and that charge may not be stable. Each charge's spin was chosen in PBEsol, at a k-point that splits degenerate levels, so a higher one may be the true one. Only the nearest neighbours are listed, so longer bonds may be left out. HSE06 often makes so wide a gap too narrow, by a few tenths of an eV or, in the widest, by over 2 eV, so levels may lie further from one edge or both than is given, and one just inside the true gap may be missed. The edges' error also passes into the formation energies of charged states, and of those with a shallow or localised carrier."]}, "run_times": {"this_property": ["Our DFT code, r²SCAN single point (8 atoms, 98 k-points): 5 s on 4 vCPUs (AMD EPYC).", "Our DFT code, HSE06 single point with band energies (8 atoms, 98 k-points, bands at 4 k-points): 30 s on 16 vCPUs (AMD EPYC).", "Our DFT code, r²SCAN single point with band energies (8 atoms, 243 k-points, bands at 4 k-points): 5 s on 4 vCPUs (AMD EPYC).", "Our DFT code, r²SCAN DFPT Γ-point phonons, permittivity and Born charges with their ground state (8 atoms, 243 k-points, further k-points of its own for the field's response): 18 s on 16 vCPUs (AMD EPYC).", "pydefect, finite-size charge corrections, 26 runs: 2 to 4 s each on 4 vCPUs, summing to 71 s.", "Its runs, timed or not, include those on the perfect crystal, and any on an element, but not those behind its hull of competing phases."]}}